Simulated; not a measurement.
{"series": "WOF3* → WOF2* + F*, on the clean faces of conductors", "what_changes": "the face", "about": "These values are gathered from the members' own records, and the series may have further members that aren't given here. A pair of members is compared in the methods that have both. The methods disagree on it if two put it in opposite orders, each by more than any stated margin, and it's otherwise too close to tell if one is within that margin. Signs are counted likewise. A percentage is null where the mean size is within the margin. Agreement between methods doesn't show that they're right.", "quantities": [{"quantity": "the reaction's energy, in eV", "methods_and_checks": ["Plane-wave PAW DFT. rev-vdW-DF2 made the structures and vibrations, from starts that learned potentials proposed, and r²SCAN+rVV10, optB88-vdW and RPBE are single points on those structures. optB88-vdW is close kin to rev-vdW-DF2, so their agreement shows little, and RPBE has no dispersion, so it binds large fragments too weakly. A star marks what is adsorbed. Each fragment is alone in its cell on a clean face, where a film that grows is crowded and rough. Energies are electronic, with no zero-point energy unless they say so. Against 9 binding energies of H, O and small molecules on Ru, Rh and Ir, derived from measurements, the mean absolute error was 0.33 eV (29% of the mean size) in rev-vdW-DF2, 0.49 (43%) in r²SCAN+rVV10, 0.33 (29%) in optB88-vdW and 0.29 (25%) in RPBE. In rev-vdW-DF2, all of them were too strong. RPBE's error is mostly that of NH₃ and two alkanes, which it binds too weakly or not at all. In rev-vdW-DF2, 7 differences between them of over 0.2 eV (0.61 on average) were 25% off, and 100% had the right sign. So rev-vdW-DF2 missed our pass mark (0.2 eV and 25%, with differences under 50% off and 85% right in sign). Trends between faces are barely tested. No measured case had a halogen, a precursor or a large ligand, or was on Mo or a compound. In all 26 whole reactions that were checked against tabulated enthalpies (of metal halides, carbonyls and RuO₄), all four methods put the way from the gaseous precursor to the film too far uphill, by a mean 1.6 to 1.9 eV a molecule (47% to 57% of the mean size). Their spread doesn't show this error, and how it's shared among the steps is unknown."], "members": [{"member": "W(110)", "rev-vdW-DF2": 0.15, "r²SCAN+rVV10": 0.18, "optB88-vdW": 0.15, "RPBE": 0.14}, {"member": "tetragonal WSi₂(112)", "rev-vdW-DF2": -0.48, "r²SCAN+rVV10": -0.62, "optB88-vdW": -0.42, "RPBE": -0.44}], "agreement": {"margin": 0.05, "all methods but RPBE": {"on_each_member's_sign": {"agree": 2, "disagree": 0}, "on_each_pair's_order": {"agree": 1, "disagree": 0}}, "all methods": {"on_each_member's_sign": {"agree": 2, "disagree": 0}, "on_each_pair's_order": {"agree": 1, "disagree": 0}}, "r²SCAN+rVV10 against rev-vdW-DF2": {"on_each_member's_sign": {"agree": 2, "disagree": 0}, "on_each_pair's_order": {"agree": 1, "disagree": 0}, "mean_difference": -0.055, "mean_absolute_difference_as_percent_of_the_mean_size": 27.0, "mean_absolute_difference_in_changes_between_members_as_percent_of_their_mean_size": 27.0}, "optB88-vdW against rev-vdW-DF2": {"on_each_member's_sign": {"agree": 2, "disagree": 0}, "on_each_pair's_order": {"agree": 1, "disagree": 0}, "mean_difference": 0.03, "mean_absolute_difference_as_percent_of_the_mean_size": 9.5, "mean_absolute_difference_in_changes_between_members_as_percent_of_their_mean_size": 9.5}, "RPBE against rev-vdW-DF2": {"on_each_member's_sign": {"agree": 2, "disagree": 0}, "on_each_pair's_order": {"agree": 1, "disagree": 0}, "mean_difference": 0.015, "mean_absolute_difference_as_percent_of_the_mean_size": 7.9, "mean_absolute_difference_in_changes_between_members_as_percent_of_their_mean_size": 7.9}}}, {"quantity": "the barrier, as the rise from the reactants to the highest of them, the top and the products, in eV", "methods_and_checks": ["Plane-wave PAW DFT. rev-vdW-DF2 made the structures and vibrations, from starts that learned potentials proposed, and r²SCAN+rVV10, optB88-vdW and RPBE are single points on those structures. optB88-vdW is close kin to rev-vdW-DF2, so their agreement shows little, and RPBE has no dispersion, so it binds large fragments too weakly. A star marks what is adsorbed. Each fragment is alone in its cell on a clean face, where a film that grows is crowded and rough. Energies are electronic, with no zero-point energy unless they say so. Against 15 barriers of small molecules on Ru, Rh, Ir and NiAl, derived from measurements (three are those of functionals that match molecular beams, one of them RPBE), the mean absolute error was 0.41 eV (46% of the mean size) in rev-vdW-DF2, 0.50 (55%) in r²SCAN+rVV10, 0.35 (39%) in optB88-vdW and 0.16 (18%) in RPBE. On average rev-vdW-DF2 put the 7 from the gas 0.56 eV (77%) too low, the 5 splittings on the surface 0.29 eV (31%) too low and the 3 recombinations 0.28 eV (22%) too high. In rev-vdW-DF2, 29 differences between them of over 0.2 eV (0.87 on average) were 58% off, and 86% had the right sign. So rev-vdW-DF2 missed our pass mark (0.2 eV and 25%, with differences under 50% off and 85% right in sign). RPBE met it. Trends between faces are barely tested. No measured case had a halogen, a precursor or a large ligand, or was on Mo or a silicide. In all 26 whole reactions that were checked against tabulated enthalpies (of metal halides, carbonyls and RuO₄), all four methods put the way from the gaseous precursor to the film too far uphill, by a mean 1.6 to 1.9 eV a molecule (47% to 57% of the mean size). Their spread doesn't show this error, and how it's shared among the steps is unknown."], "members": [{"member": "W(110)", "rev-vdW-DF2": 0.78, "r²SCAN+rVV10": 0.82, "optB88-vdW": 0.77, "RPBE": 0.76}, {"member": "tetragonal WSi₂(112)", "note": "On the lowest proposed path DFT found no saddle, and its start relaxed straight to the products.", "rev-vdW-DF2": 0.0, "r²SCAN+rVV10": 0.0, "optB88-vdW": 0.0, "RPBE": 0.0}], "agreement": {"margin": 0.05, "all methods but RPBE": {"on_each_member's_sign": {"agree": 1, "disagree": 0, "too_close_to_tell": 1}, "on_each_pair's_order": {"agree": 1, "disagree": 0}}, "all methods": {"on_each_member's_sign": {"agree": 1, "disagree": 0, "too_close_to_tell": 1}, "on_each_pair's_order": {"agree": 1, "disagree": 0}}, "r²SCAN+rVV10 against rev-vdW-DF2": {"on_each_member's_sign": {"agree": 1, "disagree": 0, "too_close_to_tell": 1}, "on_each_pair's_order": {"agree": 1, "disagree": 0}, "mean_difference": 0.02, "mean_absolute_difference_as_percent_of_the_mean_size": 5.1, "mean_absolute_difference_in_changes_between_members_as_percent_of_their_mean_size": 5.1}, "optB88-vdW against rev-vdW-DF2": {"on_each_member's_sign": {"agree": 1, "disagree": 0, "too_close_to_tell": 1}, "on_each_pair's_order": {"agree": 1, "disagree": 0}, "mean_difference": -0.005, "mean_absolute_difference_as_percent_of_the_mean_size": 1.3, "mean_absolute_difference_in_changes_between_members_as_percent_of_their_mean_size": 1.3}, "RPBE against rev-vdW-DF2": {"on_each_member's_sign": {"agree": 1, "disagree": 0, "too_close_to_tell": 1}, "on_each_pair's_order": {"agree": 1, "disagree": 0}, "mean_difference": -0.01, "mean_absolute_difference_as_percent_of_the_mean_size": 2.6, "mean_absolute_difference_in_changes_between_members_as_percent_of_their_mean_size": 2.6}}}]}